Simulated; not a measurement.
{"formula": "MgSc5N6", "space_group": "C2/m", "property": "relaxed structure and formation energy", "method": {"name": "r²SCAN", "program": "dft", "known_error": "On compounds other than oxides and halides in our tests, it missed measured formation enthalpies by 0.06 eV per atom and volumes by 1.6% on average. Its competing phases and elements may have used any of our builds. Put on one zero, their energies agreed within 0.13 meV per atom in nine of ten, but about one magnetic run in fifty ended in another state."}, "notes": ["A learned potential took the relaxation's first steps, and DFT finished it. No distortion of lower symmetry was looked for, except any that an order of spins or orbitals brings, so the crystal may be unstable against one.", "The hull is built from a list of measured and predicted phases of these elements, in the same method. Most of those were relaxed by a learned potential and then loosely by DFT, which in a few left the potential's cell as it was.", "In our tests the cohesive energies of 22 transition metals missed by 0.4 eV per atom on average, and a compound carries its elements' errors in proportion.", "The states at the Fermi level are averaged over about 0.1 eV.", "A label such as Sc1 counts that element's sites, in the structure's order.", "Our list of phases has no other structure of this formula, so none was compared."], "structure": {"cell": {"a": 5.495, "b": 9.514, "c": 5.492, "beta": 109.52}, "sites": [["Mg", "2a", 0, 0, 0], ["Sc", "2d", 0, 0.5, 0.5], ["Sc", "4g", 0, 0.3328, 0], ["Sc", "4h", 0, 0.1656, 0.5], ["N", "4i", 0.2546, 0, 0.7453], ["N", "8j", 0.2462, 0.3302, 0.7482]], "relaxed_in": "r²SCAN", "before_relaxation": {"source": "a calculated one from the Alexandria database", "space_group": "C2/m", "cell": {"a": 5.518, "b": 9.563, "c": 5.522, "beta": 109.47}, "sites": [["Mg", "2a", 0, 0, 0], ["Sc", "2d", 0, 0.5, 0.5], ["Sc", "4g", 0, 0.3329, 0], ["Sc", "4h", 0, 0.1657, 0.5], ["N", "4i", 0.255, 0, 0.7451], ["N", "8j", 0.246, 0.3301, 0.7482]]}}, "values": {"formation_energy_eV_per_atom": -1.862, "energy_above_hull_meV_per_atom": 83, "cohesive_energy_eV_per_atom": 6.08, "band_gap_eV": 0.0, "states_at_fermi_level_per_eV_per_atom": 0.26, "unenhanced_sommerfeld_coefficient_mJ_per_K2_per_mol_of_atoms": 0.62, "density_g_per_cm3": 4.09, "volume_Å3_per_atom": 11.28, "magnetic_order": "none", "dimensions_of_bonding": 3, "is_polar": false, "nearest_neighbours_Å": {"Sc–N": 2.2, "Mg–N": 2.28}, "neighbours": {"Mg": "6 N (4 at 2.28 and 2 at 2.29 Å) [MgN₆ octahedron]", "Sc1": "6 N (2 at 2.20 and 4 at 2.25 Å), 10 Sc (8 at 3.17 and 2 at 3.18 Å) and 2 Mg at 3.17 Å [ScN₆ octahedron]", "Sc2": "6 N (4 at 2.23 and 2 at 2.25 Å), 3 Mg at 3.17 Å and 9 Sc (8 at 3.17 and 1 at 3.18 Å) [ScN₆ octahedron]", "Sc3": "6 N (2 at 2.22, 2 at 2.24 and 2 at 2.25 Å), 10 Sc (1 at 3.15, 6 at 3.17 and 3 at 3.18 Å) and 2 Mg at 3.17 Å [ScN₆ octahedron]", "N1": "5 Sc (1 at 2.20, 2 at 2.24 and 2 at 2.25 Å) and 1 Mg at 2.29 Å", "N2": "5 Sc (1 at 2.22, 2 at 2.23 and 2 at 2.25 Å) and 1 Mg at 2.28 Å"}, "lowest_mixture_of_other_formulas": [{"formula": "ScN", "space_group": "Fm-3m", "share_of_atoms": 0.833, "formation_energy_eV_per_atom": -2.18, "structure_is_from": "the Materials Project"}, {"formula": "Mg3N2", "space_group": "Ia-3", "share_of_atoms": 0.139, "formation_energy_eV_per_atom": -0.922, "structure_is_from": "the Materials Project"}, {"formula": "N2", "space_group": "Pa-3", "share_of_atoms": 0.028, "formation_energy_eV_per_atom": -0.016, "structure_is_from": "the Materials Project"}], "energy_above_that_mixture_meV_per_atom": 83}, "notes_on_the_results": {"notes": ["Through its 6 N, Mg shares edges with 12 Sc, and corners with 6 Sc. Through their 6 N, Sc1 and Sc3 each share edges with 2 Mg and 10 Sc, and corners with 2 Mg and 4 Sc (Sc–N–Sc 178°). Through its 6 N, Sc2 shares edges with 3 Mg and 9 Sc, and corners with 6 Sc (Sc–N–Sc 178°).", "The formation energy is relative to hcp Mg, hcp Sc (ferromagnetic in r²SCAN, unlike the real metal; the moments lower that metal by about 40 meV per Sc atom) and N₂ molecules.", "No lower state came from starting with parallel spins.", "Its Fermi level lies about 0.8 eV below a gap of about 0.9 eV, with 1 hole between them for every 12 atoms."]}, "run_times": {"relaxation_and_ground_state": ["The learned potential PET-MAD, first guess at the structure, which DFT may not use (12 atoms): 10 s on 4 vCPUs (AMD EPYC).", "r²SCAN single point, 2 runs (12 atoms): 16 s (80 k-points, spin-polarised) and 17 s (294 k-points, light settings) on 4 vCPUs (AMD EPYC).", "r²SCAN single point, 3 runs (12 atoms): from 9 s (294 k-points, spin-polarised, light settings) to 12 s (9×9×9 k-mesh) on 16 vCPUs (AMD EPYC), summing to 30 s.", "r²SCAN relaxation (12 atoms, 288 k-points, 5 steps): 9 s on 16 vCPUs (AMD EPYC).", "r²SCAN single point with band energies (12 atoms, 288 k-points, bands at 476 k-points): 17 s on 16 vCPUs (AMD EPYC).", "Together these used 18 vCPU-minutes."]}}